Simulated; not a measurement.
{"formula": "ZnAl2S4", "space_group": "Fd-3m", "property": "point defect", "of": {"defect": "interstitial H"}, "method": {"name": "r²SCAN supercell at one k-point, searched from several starting structures in PBEsol, corrected for its size, and set against HSE06's band edges", "program": "VASP 6.6.1, with our DFT code for the band edges and the permittivity, and pydefect 0.10.1 for the correction", "known_error": "Hydrogen's levels were 0.07 eV from measured ones on average in eight semiconductors, though in wide gaps it came out deep where a shallow state is also seen; formation energies were 0.5 eV off for Schottky and Frenkel pairs, nearly all in halides, and a like calculation of neutral oxygen vacancies was 0.8 eV off."}, "notes": ["Charges from +1 to −1 were calculated, in a supercell of 56 atoms whose images lie 10.0 Å apart. There, at one mean-value k-point, away from Γ, VASP relaxed ten defect structures with PBEsol, and then, with r²SCAN, the best at each charge that the defect held. A relaxation stops, often at its first step in the second functional, once it is predicted to gain under 4 meV more in the first or 8 meV in the second, and that gain is counted. One that runs out of steps may have up to 50 meV left. The size correction (after Kumagai and Oba) uses a static permittivity of 10.6.", "H₂ is taken as no richer than at 1000 K and 1 bar, and all else is at 0 K. Steam and hydrogen's other gaseous compounds are counted only as solids at 0 K, so in a crystal that hydrogen reduces easily the true formation energy is higher.", "Only its likeliest places were calculated, so a lower one may have been missed. Only the nearest neighbours are listed, so longer bonds may be left out. HSE06 often makes so wide a gap too narrow, by a few tenths of an eV or, in the widest, by over 2 eV, so levels may lie further from one edge or both than is given, and one just inside the true gap may be missed. The edges' error also passes into the formation energies of charged states, and of those with a shallow or localised carrier.", "The remaining notes are on the crystal's structure and ground state.", "The gap in r²SCAN is typically 20 to 30% too narrow, by our tests."], "structure": {"origin_choice": 2, "cell": {"a": 10.017}, "sites": [["Zn", "8a", 0.125, 0.125, 0.125], ["Al", "16d", 0.5, 0.5, 0.5], ["S", "32e", 0.2593, 0.2593, 0.2593]], "relaxed_in": "r²SCAN", "starting_structure": "a measured one from the Crystallography Open Database"}, "values": {"host_band_gap_eV": 3.43, "stable_charges": [1, -1], "transition_levels": [{"charges": "+1/-1", "above_valence_band_eV": 2.31, "below_conduction_band_eV": 1.12}], "formation_energy_with_fermi_level_at_valence_band_top_eV": {"+1": 0.18, "-1": 4.81}, "formation_energy_with_fermi_level_in_mid_gap_eV": 1.9, "growth_for_these_energies": {"favours_the_defect": "most", "chemical_potentials_from_elements_at_0_K_eV": {"H": -0.71}, "in_equilibrium_with": ["H₂ gas at 1000 K and 1 bar"]}}, "ground_state": {"method": "r²SCAN", "program": "our DFT code", "energy_above_hull_meV_per_atom": 0, "magnetic_order": "none"}, "notes_on_the_results": {"notes": ["Aligned by the mean electrostatic potential, HSE06's valence-band top lies 0.43 eV below r²SCAN's, and its conduction-band bottom 0.08 eV above r²SCAN's, whose gap is 2.92 eV with the supercell's settings. Unless it is said below, a deep level stays put while those edges move, so its depth changes by that edge's shift.", "The level (+1/−1) takes more than one electron at once (negative U), and there the charge 0 lies 0.35 eV higher with its electron self-trapped (and its self-interaction taken out).", "At a charge of +1, it has 1 S at 1.37 Å. At a charge of −1, it has 2 Zn at 1.68 to 1.73 Å.", "The following capture's numbers are only for information, and aren't settled, since one of its two states is never stable. At a charge of 0 the defect can capture a hole from the valence-band top, which frees 2.67 eV. The atoms then move, by 2.5 amu^½ Å in mass-weighted distance, and give 1.10 eV to phonons, so the emission peaks at 1.57 eV. Of that relaxation, 0.14 eV is the correction for the cell's size, mostly for the ions' polarisation beyond it. The motion and its forces are only those within the cell. By the forces that set off that motion, the phonons' mean energy is 119 meV, and so the Huang–Rhys factor is 9.2. That makes the band 0.85 eV wide at half its height in the cold, and 0.86 eV at 300 K. The two states' parabolas cross 0.56 eV up, which is the classical barrier to capture without light. Any error in HSE06's gap passes into these energies. This capture is at the level (+1/0), 2.67 eV above the valence-band top and 0.77 eV below the conduction-band bottom. That isn't among the levels above, since the state at a charge of 0 misses being stable by 0.35 eV where it comes nearest. In that state the electron traps itself. 28% of its orbital is on one H, with 17% on one S and 10% on one Al nearby. The H's bond to S, of 1.37 Å, lengthens by 0.25 Å.", "With the Fermi level at the valence-band top, the formation energy is 2.85 eV at a charge of 0. By these runs that charge is never stable."]}, "run_times": {"this_property": ["Our DFT code, r²SCAN single point (14 atoms, 4×4×4 k-mesh): 5 s on 4 vCPUs (Intel Xeon).", "Our DFT code, HSE06 single point with band energies (14 atoms, 4×4×4 k-mesh, bands at 1 k-point): 45 s on 16 vCPUs (Intel Xeon).", "Our DFT code, r²SCAN single point with band energies (14 atoms, 4×4×4 k-mesh, bands at 4 k-points): 5 s on 4 vCPUs (Intel Xeon).", "Our DFT code, r²SCAN DFPT Γ-point phonons, permittivity and Born charges with their ground state (14 atoms, 4×4×4 k-mesh, further k-points of its own for the field's response): 23 s on 16 vCPUs (Intel Xeon).", "pydefect, finite-size charge corrections, 18 runs: 2 to 4 s each on 4 vCPUs (AMD EPYC), summing to 49 s.", "Its runs, timed or not, include those on the perfect crystal, and any on an element, but not those behind its hull of competing phases."]}}